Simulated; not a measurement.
{"formula": "C10H17NO3S", "space_group": "P-1", "property": "electric field gradients and quadrupole couplings", "method": {"name": "r²SCAN+rVV10", "program": "dft", "known_error": "In our tests on 74 crystals, 83 quadrupole couplings of various elements lay typically 10% from the measured ones, and within 25% four times in five, though small ones can be far off."}, "notes": ["The gradients are for atoms at rest. Vzz is the tensor's principal value of largest size. A coupling is the size of eQVzz/h, for the isotope's tabulated quadrupole moment Q (Stone, IAEA, INDC(NDS)-0833, 2021). A site's number counts its element's sites in the structure's order.", "Our tests had no ²H, and no ¹⁴N in a molecule. Where water or a CH₃, NH₃ or NH₄ group turns, a measured coupling is an average, and can be far smaller.", "The remaining notes are on the crystal's structure and ground state.", "In a crystal of molecules, the gap in r²SCAN+rVV10 was typically 35 to 45% narrower than by G₀W₀ in our tests."], "caution": "Some of these results are doubtful; see the notes after them.", "structure": {"cell": {"a": 5.447, "b": 7.122, "c": 13.845, "alpha": 92.73, "beta": 93.61, "gamma": 93.65}, "sites": [["C", "2i", -0.0209, 0.2645, 0.0912], ["C", "2i", 0.0297, 0.2735, 0.2003], ["C", "2i", 0.2004, 0.6737, 0.7505], ["C", "2i", 0.2503, 0.1482, 0.5995], ["C", "2i", 0.2834, 0.7016, 0.3353], ["C", "2i", 0.3243, 0.2192, 0.4273], ["C", "2i", 0.3229, 0.1488, 0.6973], ["C", "2i", 0.36, 0.7014, 0.4331], ["C", "2i", 0.4063, 0.2234, 0.5326], ["C", "2i", 0.4423, 0.7765, 0.2702], ["H", "2i", 0.1025, 0.6076, 0.9319], ["H", "2i", 0.0895, 0.1375, 0.2231], ["H", "2i", 0.1482, 0.8556, 0.9328], ["H", "2i", 0.0675, 0.0895, 0.5744], ["H", "2i", 0.1002, 0.6457, 0.3098], ["H", "2i", 0.17, 0.6677, 0.6717], ["H", "2i", 0.1828, 0.3779, 0.2203], ["H", "2i", 0.1291, 0.2449, 0.4174], ["H", "2i", 0.1681, 0.2366, 0.9666], ["H", "2i", 0.1981, 0.0943, 0.7487], ["H", "2i", 0.2553, 0.5363, 0.7724], ["H", "2i", 0.2359, 0.6415, 0.4836], ["H", "2i", 0.3033, 0.133, 0.0609], ["H", "2i", 0.3546, 0.777, 0.7703], ["H", "2i", 0.3234, 0.3692, 0.0554], ["H", "2i", 0.3482, 0.0814, 0.3921], ["H", "2i", 0.4289, 0.3244, 0.3892], ["O", "2i", 0.0813, 0.7662, 0.1386], ["O", "2i", 0.4479, 0.6029, 0.1007], ["O", "2i", 0.4668, 0.9438, 0.1085], ["N", "2i", 0.2098, 0.2484, 0.0401], ["S", "2i", 0.3508, 0.7718, 0.1448]], "relaxed_in": "r²SCAN+rVV10", "starting_structure": "a measured one from the Crystallography Open Database"}, "values": {"sites": {"C1": {"Vzz_1e21_V_per_m2": 3.7, "asymmetry": 0.14}, "C2": {"Vzz_1e21_V_per_m2": 0.65, "asymmetry": 0.98}, "C3": {"Vzz_1e21_V_per_m2": 0.75, "asymmetry": 0.67}, "C4": {"Vzz_1e21_V_per_m2": 2.65, "asymmetry": 0.16}, "C5": {"Vzz_1e21_V_per_m2": 3.09, "asymmetry": 0.13}, "C6": {"Vzz_1e21_V_per_m2": 0.76, "asymmetry": 0.39}, "C7": {"Vzz_1e21_V_per_m2": 3.23, "asymmetry": 0.17}, "C8": {"Vzz_1e21_V_per_m2": 2.49, "asymmetry": 0.26}, "C9": {"Vzz_1e21_V_per_m2": 3.28, "asymmetry": 0.23}, "C10": {"Vzz_1e21_V_per_m2": -2.05, "asymmetry": 0.5}, "H1": {"Vzz_1e21_V_per_m2": 2.69, "asymmetry": 0.08, "isotope": "2H", "quadrupole_coupling_size_MHz": 0.186, "highest_NQR_line_MHz": 0.143}, "H2": {"Vzz_1e21_V_per_m2": 2.71, "asymmetry": 0.02, "isotope": "2H", "quadrupole_coupling_size_MHz": 0.187, "highest_NQR_line_MHz": 0.142}, "H3": {"Vzz_1e21_V_per_m2": 2.67, "asymmetry": 0.07, "isotope": "2H", "quadrupole_coupling_size_MHz": 0.185, "highest_NQR_line_MHz": 0.142}, "H4": {"Vzz_1e21_V_per_m2": 2.87, "asymmetry": 0.07, "isotope": "2H", "quadrupole_coupling_size_MHz": 0.198, "highest_NQR_line_MHz": 0.152}, "H5": {"Vzz_1e21_V_per_m2": 2.86, "asymmetry": 0.05, "isotope": "2H", "quadrupole_coupling_size_MHz": 0.197, "highest_NQR_line_MHz": 0.15}, "H6": {"Vzz_1e21_V_per_m2": 2.87, "asymmetry": 0.03, "isotope": "2H", "quadrupole_coupling_size_MHz": 0.198, "highest_NQR_line_MHz": 0.15}, "H7": {"Vzz_1e21_V_per_m2": 2.71, "asymmetry": 0.03, "isotope": "2H", "quadrupole_coupling_size_MHz": 0.188, "highest_NQR_line_MHz": 0.142}, "H8": {"Vzz_1e21_V_per_m2": 2.84, "asymmetry": 0.03, "isotope": "2H", "quadrupole_coupling_size_MHz": 0.196, "highest_NQR_line_MHz": 0.149}, "H9": {"Vzz_1e21_V_per_m2": 2.94, "asymmetry": 0.01, "isotope": "2H", "quadrupole_coupling_size_MHz": 0.203, "highest_NQR_line_MHz": 0.153}, "H10": {"Vzz_1e21_V_per_m2": 2.82, "asymmetry": 0.07, "isotope": "2H", "quadrupole_coupling_size_MHz": 0.195, "highest_NQR_line_MHz": 0.15}, "H11": {"Vzz_1e21_V_per_m2": 2.74, "asymmetry": 0.03, "isotope": "2H", "quadrupole_coupling_size_MHz": 0.189, "highest_NQR_line_MHz": 0.143}, "H12": {"Vzz_1e21_V_per_m2": 2.88, "asymmetry": 0.07, "isotope": "2H", "quadrupole_coupling_size_MHz": 0.199, "highest_NQR_line_MHz": 0.153}, "H13": {"Vzz_1e21_V_per_m2": 2.55, "asymmetry": 0.02, "isotope": "2H", "quadrupole_coupling_size_MHz": 0.177, "highest_NQR_line_MHz": 0.133}, "H14": {"Vzz_1e21_V_per_m2": 2.75, "asymmetry": 0.02, "isotope": "2H", "quadrupole_coupling_size_MHz": 0.19, "highest_NQR_line_MHz": 0.144}, "H15": {"Vzz_1e21_V_per_m2": 2.7, "asymmetry": 0.02, "isotope": "2H", "quadrupole_coupling_size_MHz": 0.187, "highest_NQR_line_MHz": 0.141}, "H16": {"Vzz_1e21_V_per_m2": 2.76, "asymmetry": 0.02, "isotope": "2H", "quadrupole_coupling_size_MHz": 0.191, "highest_NQR_line_MHz": 0.144}, "H17": {"Vzz_1e21_V_per_m2": 2.82, "asymmetry": 0.04, "isotope": "2H", "quadrupole_coupling_size_MHz": 0.195, "highest_NQR_line_MHz": 0.148}, "O1": {"Vzz_1e21_V_per_m2": 12.3, "asymmetry": 0.12, "isotope": "17O", "quadrupole_coupling_size_MHz": 7.61, "highest_NQR_line_MHz": 2.28}, "O2": {"Vzz_1e21_V_per_m2": 12.4, "asymmetry": 0.11, "isotope": "17O", "quadrupole_coupling_size_MHz": 7.69, "highest_NQR_line_MHz": 2.3}, "O3": {"Vzz_1e21_V_per_m2": 12.3, "asymmetry": 0.12, "isotope": "17O", "quadrupole_coupling_size_MHz": 7.63, "highest_NQR_line_MHz": 2.28}, "N": {"Vzz_1e21_V_per_m2": 2.04, "asymmetry": 0.18, "Vzz_axis": "towards a neighbouring C", "isotope": "14N", "quadrupole_coupling_size_MHz": 1.01, "highest_NQR_line_MHz": 0.803}, "S": {"Vzz_1e21_V_per_m2": -0.89, "asymmetry": 0.08, "isotope": "33S", "quadrupole_coupling_size_MHz": 1.5, "highest_NQR_line_MHz": 0.751}}}, "ground_state": {"method": "r²SCAN+rVV10", "program": "dft", "energy_above_hull_meV_per_atom": 110, "magnetic_order": "none"}, "notes_on_the_results": {"notes": ["By Löwdin's projections, N's p orbital along the axis of Vzz holds 1.27 electrons, and the two across it 1.41 each on average. These counts move charge from anions to cations, so they compare only between sites with like neighbours, and to about 0.03 electron. In our tests an imbalance of under 0.2 electron followed the gradient poorly.", "Where the asymmetry is near 1, Vzz's sign and axis say little.", "The remaining notes are on the crystal's structure and ground state.", "Its volume ends 7% smaller than in the measured structure from which it began. The calculation leaves out thermal and zero-point expansion."]}, "run_times": {"this_property": ["r²SCAN+rVV10 single point with electric field gradients (64 atoms, 80 k-points): 20 s on 16 vCPUs (AMD EPYC).", "r²SCAN+rVV10 single point (64 atoms, 80 k-points): 21 s on 16 vCPUs (AMD EPYC).", "Together these used 11 vCPU-minutes."]}}